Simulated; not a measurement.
{"title": "The residual resistivity of Ta (bcc) with Rh on sites of Ta, 3.0 for each 100 of all its sites", "composition, at.%": {"Ta": 97.0, "Rh": 3.0}, "the perfect crystal": "Ta (bcc), Im-3m (229)", "series": ["The residual resistivity of Ta (bcc) with Rh on sites of Ta", "The residual resistivity of Ta (bcc) with defects, about 3 for each 100 of all the crystal's sites", "The residual resistivity of metals with Rh on sites of the host, about 3 for each 100 of all the crystal's sites"], "method": "The Kubo–Greenwood formula, summed by our own script on the levels and velocities of plane-wave PAW DFT in VASP 6.6.1, in r²SCAN, PBEsol and LDA, all on structures that PBEsol relaxed at 400 eV on 2×2×2 k-points. Each method has one self-consistent run on each cell, on 8 other inequivalent k-points, at 400 eV, with a Gaussian smearing of 0.1 eV and the PBE PAW datasets Rh and Ta. The runs have no spin, and no moments were tried. A periodic cell conducts perfectly by itself, so each one's conductivity, as a mean over directions, was summed with an added scattering rate η of 0.1 to 0.5 eV (a Lorentzian's half width), and fitted to 1/(ρ + aη) + cη. The result is the cells' mean ρ, and the extrapolation is our own. The atoms are at rest, so it leaves out phonons, as well as grain boundaries, surfaces, spin–orbit coupling and localisation beyond the cell.", "structures found by": "Three supercells of different shapes each had 200 Ta sites. In each, 6 random Ta atoms were replaced by Rh. Each cell was shaken and relaxed on the learned potential PET-MAD, and PBEsol then relaxed its atoms and its cell. The disorder is frozen in, and wasn't annealed. We didn't calculate whether the crystal would hold so much, or would hold it in this form, so a real film may instead have other defects, clusters or a second phase.", "our tests": "We compared about 680 of our results with about 3 defects for each 100 sites, in PBEsol, with the dilute limit by another method and program, which they needn't match exactly. In hosts with ample carriers, about 530 defects with no spin gave a median of 0.99 times that limit, with four fifths between 0.78 and 1.22 times, and all between 0.3 and 2.5. Another 70 weak scatterers, whose limit is under 5 µΩ·cm, gave 0.8 to 2.3 times, and 34 that were run with spin 0.2 to 1.9. In semimetals and other hosts with few carriers, 46 gave 0.1 to 3.3 times. That leaves out the cases that we call unresolved and ten whose guests lay in another place, and no larger amount was compared. The functionals share these errors, so their spread is no bound on them.", "lab check": "This method narrowly passed its lab check on crystals. r²SCAN (or PBEsol, for three with moments) was off by a factor of 1.32 on average, where our limit for passing is 1.35, against the measured residual resistivities of 21 crystals with 2 to 26% of vacancies or solutes. It gave 0.6 to 1.3 times the measured value, but 3.5 times for one nitride whose perfect crystal is unstable. It put in the right order all ten pairs that differ only in amount, and whose measured values differ by over 20%. None had interstitials or exchanged atoms, and none was of NiAl, TiN, Ru, Mo, Rh or Ir.", "results": {"r²SCAN": {"the residual resistivity, in µΩ·cm": 6.8, "the same from each cell alone, µΩ·cm": [6.2, 7.6, 6.7], "the same from η of 0.2 to 0.6 eV, µΩ·cm": 7.2, "the same for the perfect crystal, which should give zero, µΩ·cm": 0.0, "states at the Fermi level, per eV and atom": 1.1, "the perfect crystal's states there": 1.2}, "PBEsol": {"the residual resistivity, in µΩ·cm": 7.2, "the same from each cell alone, µΩ·cm": [6.9, 8.0, 6.6], "the same from η of 0.2 to 0.6 eV, µΩ·cm": 7.6, "the same for the perfect crystal, which should give zero, µΩ·cm": 0.0, "states at the Fermi level, per eV and atom": 1.1, "the perfect crystal's states there": 1.3}, "LDA": {"the residual resistivity, in µΩ·cm": 7.4, "the same from each cell alone, µΩ·cm": [7.5, 8.1, 6.5], "the same from η of 0.2 to 0.6 eV, µΩ·cm": 7.9, "the same for the perfect crystal, which should give zero, µΩ·cm": 0.0, "states at the Fermi level, per eV and atom": 1.1, "the perfect crystal's states there": 1.3}}, "the methods' range, as % of their mean": 8, "the resistivity over the number of defects for each 100 of all the sites, µΩ·cm": {"r²SCAN": 2.3, "PBEsol": 2.4, "LDA": 2.5}, "each element's rough share of the states at the Fermi level within the atoms' spheres, in r²SCAN, %": {"Ta": 99, "Rh": 1}, "the relaxed cells, in PBEsol": {"density, g/cm³": 17.1, "the perfect crystal's density, g/cm³": 17.1, "swelling over the perfect crystal with as many sites, % by volume (unsure by 0.5 points or more)": -0.8, "the largest principal strain of any cell against the perfect crystal, at equal volumes, % (unsure by up to 2 points)": 0.2, "rms move of the atoms from their sites, Å": 0.03, "shortest and typical distance from an atom of the first element to the nearest of the second, Å": {"Rh–Rh": [2.93, 4.71], "Rh–Ta": [2.73, 2.78], "Ta–Ta": [2.78, 2.81]}}, "the first cell": {"vectors, Å": [[-3.26, -6.523, -13.05], [3.25, -13.056, 6.532], [-14.695, -1.645, 4.908]], "atoms, Å": [["Rh", -8.18, -11.42, -4.89], ["Rh", -9.79, -16.33, 0.01], ["Rh", -4.92, -11.43, 1.63], ["Rh", -13.06, -6.54, 3.28], ["Rh", -9.83, -3.32, 3.31], ["Rh", -8.14, -1.61, 1.61], ["Ta", -9.78, -19.62, -3.26], ["Ta", -8.18, -17.95, -4.86], ["Ta", -6.55, -16.32, -6.52], ["Ta", -6.56, -19.6, -3.26], ["Ta", -4.93, -17.96, -4.88], ["Ta", -3.28, -16.32, -6.52], ["Ta", -1.64, -14.69, -8.15], ["Ta", -1.64, -17.95, -4.89], ["Ta", -14.69, -14.69, -4.88], ["Ta", -13.06, -13.06, -6.52], ["Ta", -14.68, -17.96, -1.61], ["Ta", -13.04, -16.33, -3.24], ["Ta", -11.41, -14.69, -4.88], ["Ta", -9.79, -13.04, -6.51], ["Ta", -8.19, -11.41, -8.18], ["Ta", -6.53, -9.79, -9.79], ["Ta", -4.88, -8.16, -11.43], ["Ta", -13.05, -19.59, 0.01], ["Ta", -11.4, -17.96, -1.61], ["Ta", -9.79, -16.31, -3.27], ["Ta", -8.18, -14.69, -4.88], ["Ta", -6.56, -13.04, -6.51], ["Ta", -4.92, -11.42, -8.15], ["Ta", -3.26, -9.79, -9.79], ["Ta", -8.19, -17.97, -1.63], ["Ta", -6.56, -16.32, -3.25], ["Ta", -4.92, -14.68, -4.89], ["Ta", -3.29, -13.06, -6.52], ["Ta", -1.63, -11.42, -8.13], ["Ta", -4.93, -17.96, -1.63], ["Ta", -3.29, -16.32, -3.25], ["Ta", -1.65, -14.69, -4.89], ["Ta", 0.0, -16.32, -3.26], ["Ta", -16.31, -9.81, -6.53], ["Ta", -14.67, -8.19, -8.15], ["Ta", -14.7, -11.44, -4.88], ["Ta", -13.05, -9.82, -6.49], ["Ta", -11.46, -8.19, -8.17], ["Ta", -14.68, -14.7, -1.61], ["Ta", -13.05, -13.07, -3.24], ["Ta", -11.45, -11.43, -4.88], ["Ta", -9.81, -9.81, -6.53], ["Ta", -8.19, -8.17, -8.16], ["Ta", -6.53, -6.53, -9.79], ["Ta", -13.07, -16.34, 0.01], ["Ta", -11.41, -14.7, -1.61], ["Ta", -9.79, -13.05, -3.26], ["Ta", -6.57, -9.81, -6.51], ["Ta", -4.91, -8.17, -8.15], ["Ta", -3.25, -6.52, -9.79], ["Ta", -11.41, -17.95, 1.63], ["Ta", -8.18, -14.69, -1.62], ["Ta", -6.56, -13.04, -3.26], ["Ta", -4.9, -11.42, -4.9], ["Ta", -3.27, -9.79, -6.51], ["Ta", -16.32, -9.8, -3.24], ["Ta", -8.18, -17.95, 1.62], ["Ta", -6.53, -16.32, 0.0], ["Ta", -4.93, -14.68, -1.62], ["Ta", -3.29, -13.05, -3.25], ["Ta", -1.63, -11.42, -4.89], ["Ta", -3.27, -16.32, 0.0], ["Ta", -1.65, -14.68, -1.62], ["Ta", 0.0, -13.06, -3.25], ["Ta", -0.01, -16.32, 0.01], ["Ta", -14.68, -8.17, -4.89], ["Ta", -13.05, -6.57, -6.54], ["Ta", -14.69, -11.43, -1.6], ["Ta", -13.05, -9.8, -3.23], ["Ta", -11.43, -8.18, -4.89], ["Ta", -9.81, -6.54, -6.53], ["Ta", -13.05, -13.08, 0.02], ["Ta", -11.41, -11.44, -1.61], ["Ta", -9.79, -9.81, -3.26], ["Ta", -8.18, -8.15, -4.89], ["Ta", -6.55, -6.54, -6.52], ["Ta", -4.9, -4.9, -8.16], ["Ta", -13.05, -16.33, 3.28], ["Ta", -11.41, -14.72, 1.64], ["Ta", -9.79, -13.05, 0.01], ["Ta", -8.17, -11.43, -1.59], ["Ta", -6.56, -9.81, -3.26], ["Ta", -4.92, -8.17, -4.89], ["Ta", -3.26, -6.53, -6.52], ["Ta", -9.79, -16.33, 3.3], ["Ta", -8.17, -14.7, 1.63], ["Ta", -6.54, -13.05, 0.01], ["Ta", -4.93, -11.42, -1.65], ["Ta", -3.28, -9.79, -3.25], ["Ta", -1.63, -8.15, -4.88], ["Ta", -6.55, -16.31, 3.26], ["Ta", -4.92, -14.71, 1.62], ["Ta", -3.3, -13.04, 0.02], ["Ta", -1.65, -11.42, -1.62], ["Ta", -14.69, -11.43, 1.66], ["Ta", -1.66, -14.68, 1.64], ["Ta", -0.01, -13.06, 0.01], ["Ta", 1.63, -14.69, 1.65], ["Ta", -16.31, -6.53, -3.26], ["Ta", -14.68, -8.16, -1.61], ["Ta", -13.04, -6.52, -3.27], ["Ta", -13.06, -9.78, 0.03], ["Ta", -11.42, -8.16, -1.61], ["Ta", -9.8, -6.53, -3.26], ["Ta", -8.18, -4.9, -4.9], ["Ta", -13.06, -13.09, 3.28], ["Ta", -11.44, -11.44, 1.65], ["Ta", -9.8, -9.78, 0.02], ["Ta", -8.17, -8.17, -1.62], ["Ta", -6.55, -6.54, -3.25], ["Ta", -4.91, -4.9, -4.88], ["Ta", -11.42, -14.71, 4.92], ["Ta", -9.79, -13.08, 3.28], ["Ta", -8.19, -11.44, 1.65], ["Ta", -6.54, -9.81, 0.02], ["Ta", -4.92, -8.17, -1.61], ["Ta", -3.27, -6.53, -3.25], ["Ta", -1.62, -4.89, -4.88], ["Ta", -9.77, -16.34, 6.59], ["Ta", -8.15, -14.7, 4.93], ["Ta", -6.53, -13.06, 3.26], ["Ta", -3.29, -9.8, 0.02], ["Ta", -1.64, -8.16, -1.62], ["Ta", -4.92, -14.68, 4.88], ["Ta", -3.3, -13.04, 3.26], ["Ta", -1.63, -11.42, 1.64], ["Ta", -0.01, -9.79, 0.0], ["Ta", -1.67, -14.68, 4.9], ["Ta", -0.02, -13.05, 3.27], ["Ta", -13.05, -13.07, 6.55], ["Ta", -14.67, -4.91, -1.61], ["Ta", -14.68, -8.16, 1.67], ["Ta", -13.05, -6.53, 0.01], ["Ta", -11.42, -4.89, -1.61], ["Ta", -13.06, -9.82, 3.28], ["Ta", -11.44, -8.15, 1.67], ["Ta", -9.8, -6.51, 0.04], ["Ta", -8.17, -4.88, -1.6], ["Ta", -6.54, -3.25, -3.26], ["Ta", -11.43, -11.44, 4.91], ["Ta", -9.8, -9.81, 3.28], ["Ta", -8.17, -8.17, 1.66], ["Ta", -6.55, -6.52, 0.02], ["Ta", -4.93, -4.89, -1.62], ["Ta", -3.27, -3.27, -3.26], ["Ta", -11.43, -14.72, 8.19], ["Ta", -9.78, -13.08, 6.56], ["Ta", -8.15, -11.44, 4.9], ["Ta", -6.53, -9.81, 3.26], ["Ta", -4.92, -8.14, 1.64], ["Ta", -3.28, -6.53, 0.01], ["Ta", -1.65, -4.9, -1.62], ["Ta", -8.14, -14.74, 8.21], ["Ta", -6.53, -13.07, 6.55], ["Ta", -4.91, -11.44, 4.92], ["Ta", -3.3, -9.8, 3.25], ["Ta", -1.65, -8.16, 1.63], ["Ta", 0.01, -6.51, -0.01], ["Ta", -3.31, -13.08, 6.55], ["Ta", -1.67, -11.43, 4.9], ["Ta", -0.02, -9.79, 3.26], ["Ta", -0.02, -13.06, 6.53], ["Ta", 1.62, -11.43, 4.9], ["Ta", -14.67, -4.92, 1.67], ["Ta", -11.43, -4.91, 1.68], ["Ta", -9.77, -3.25, 0.04], ["Ta", -13.06, -9.8, 6.54], ["Ta", -11.45, -8.16, 4.9], ["Ta", -9.79, -6.55, 3.28], ["Ta", -8.21, -4.87, 1.68], ["Ta", -6.56, -3.25, 0.01], ["Ta", -11.42, -11.44, 8.17], ["Ta", -9.79, -9.8, 6.54], ["Ta", -8.17, -8.16, 4.9], ["Ta", -6.54, -6.51, 3.28], ["Ta", -4.93, -4.87, 1.62], ["Ta", -3.27, -3.26, 0.0], ["Ta", -1.64, -1.64, -1.63], ["Ta", -9.77, -13.07, 9.81], ["Ta", -8.14, -11.45, 8.18], ["Ta", -6.53, -9.8, 6.52], ["Ta", -4.91, -8.16, 4.9], ["Ta", -3.29, -6.53, 3.27], ["Ta", -1.63, -4.9, 1.63], ["Ta", 0.02, -3.28, -0.01], ["Ta", -1.66, -8.16, 4.9], ["Ta", -0.01, -6.53, 3.26], ["Ta", -13.06, -3.27, 3.28], ["Ta", -13.06, -6.54, 6.56], ["Ta", -11.42, -4.91, 4.88], ["Ta", -8.18, -4.9, 4.9], ["Ta", -6.57, -3.24, 3.24], ["Ta", -4.89, -1.64, 1.63], ["Ta", -14.67, -1.66, 4.9]]}, "run_times": ["relaxations with the learned potential PET-MAD, and not DFT, 4 runs (200 atoms): 31 to 104 s each on 4 vCPUs (AMD EPYC, Intel Xeon).", "PBEsol relaxation, in VASP, 8 runs (200 atoms): 259 to 2,729 s each on 32 vCPUs (AMD EPYC, Intel Xeon).", "r²SCAN single point with optical matrix elements, in VASP, 6 runs (200 atoms): 2,419 to 5,254 s each on 32 vCPUs (AMD EPYC, Intel Xeon).", "PBEsol single point with optical matrix elements, in VASP, 6 runs (200 atoms): 925 to 2,768 s each on 32 vCPUs (AMD EPYC, Intel Xeon).", "LDA single point with optical matrix elements, in VASP, 6 runs (200 atoms): 1,363 to 4,435 s each on 32 vCPUs (AMD EPYC, Intel Xeon)."]}